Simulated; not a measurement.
{"formula": "K4Pu3TiSe8", "space_group": "R-3m", "property": "relaxed structure and formation energy", "method": {"name": "r²SCAN+rVV10", "program": "dft", "known_error": "On compounds of Pa to Cm in our tests, with or without rVV10, it missed over 50 measured formation enthalpies by 0.07 to 0.08 eV per atom and 147 volumes by 2.2% on average."}, "notes": ["A learned potential took the relaxation's first steps, and DFT finished it. No distortion of lower symmetry was looked for, except any that an order of spins or orbitals brings, so the crystal may be unstable against one.", "The values with spin–orbit coupling rest on a further run, with no atom moved and the spins started along c. All the others leave it out. With Pa to Cm we haven't tested the coupling's effect on the formation energy against measurement, and it can differ much between functionals and between programs.", "The hull is built from a list of measured and predicted phases of these elements, in the same method. Most of those were relaxed by a learned potential and then loosely by DFT, which in a few left the potential's cell as it was.", "In our tests the cohesive energies of 22 transition metals missed by 0.4 eV per atom on average, and a compound carries its elements' errors in proportion.", "In our tests the cohesive energies of Th to Cm missed by up to 1 eV per atom.", "The density takes Pu's mass number as 244.", "A label such as K1 counts that element's sites, in the structure's order.", "The formation energy is relative to bcc K, distorted δ-Pu (not its usual form, antiferromagnetic in r²SCAN+rVV10, unlike the real metal), ω-Ti (lower in r²SCAN+rVV10 than its usual form) and trigonal Se.", "Our list of phases has no other structure of this formula, so none was compared.", "A partly filled 5f shell has several states in r²SCAN, and a calculation can end in one that is up to 0.1 eV per atom above the lowest, with another gap and another ranking of the magnetic orders.", "The moments on plutonium are the spins alone, without the orbital moment, which opposes the spin and is usually as large or larger. The real moments on plutonium, and their order, may be quite different, or they may vanish. With five 5f electrons plutonium's real moment is about 1 μB at most, and with six it is zero, so a larger spin here doesn't mean a larger real moment.", "Plutonium has no stable isotope, so this crystal is radioactive.", "Whether the band gap is direct is left open, since the calculated cell is nearly 4 copies of a smaller one, whose bands it folds together. r²SCAN puts the filled 5f levels of plutonium too high and the empty ones too low, so the real gap may be much wider than r²SCAN's.", "With spin–orbit coupling a gap in r²SCAN+rVV10 is usually too narrow, so it needn't be nearer the real one than the gap without.", "r²SCAN+rVV10 can choose the wrong magnetic order, or give one to a crystal that really has none."], "caution": "Some of these results are doubtful; see the notes after them.", "values": {"formation_energy_eV_per_atom": -1.713, "energy_above_hull_meV_per_atom": 26, "cohesive_energy_eV_per_atom": 4.3, "band_gap_eV": 0.53, "density_g_per_cm3": 5.7, "volume_Å3_per_atom": 28.57, "magnetic_order": "ferromagnetic", "kind_of_order_is_decided_in_this_method": false, "net_moment_μB_per_formula_unit": 16.0, "formation_energy_with_spin_orbit_eV_per_atom": -1.695, "band_gap_with_spin_orbit_eV": 0.0, "dimensions_of_bonding": 3, "is_polar": false, "nearest_neighbours_Å": {"Ti–Se": 2.73, "Pu–Se": 2.91, "K–Se": 3.23}, "neighbours": {"K1": "6 Se at 3.41 Å [KSe₆ octahedron, angles 81 to 99°]", "K2": "6 Se (2 at 3.23 and 4 at 3.25 Å) [KSe₆ octahedron, angles 74 to 106°]", "Pu": "6 Se (2 at 2.91 and 4 at 2.92 Å) [PuSe₆ octahedron, angles 81 to 99°]", "Ti": "6 Se at 2.73 Å [TiSe₆ octahedron]", "Se1": "3 Pu at 2.91 Å and 3 K at 3.23 Å", "Se2": "1 Ti at 2.73 Å, 2 Pu at 2.92 Å and 3 K (2 at 3.25 and 1 at 3.41 Å)"}, "lowest_mixture_of_other_formulas": [{"formula": "KPuSe2", "space_group": "R-3m", "share_of_atoms": 0.75, "formation_energy_eV_per_atom": -1.837, "structure_is_from": "Alexandria"}, {"formula": "K4TiSe4", "space_group": "C2/c", "share_of_atoms": 0.12, "formation_energy_eV_per_atom": -1.466, "structure_is_from": "our own calculations"}, {"formula": "KTi6Se8", "space_group": "P-3", "share_of_atoms": 0.067, "formation_energy_eV_per_atom": -1.417, "structure_is_from": "the Materials Project"}, {"formula": "KTi5Se8", "space_group": "C2/m", "share_of_atoms": 0.062, "formation_energy_eV_per_atom": -1.423, "structure_is_from": "the Materials Project"}], "energy_above_that_mixture_meV_per_atom": 26}, "structure": {"cell": {"a": 8.379, "c": 22.554}, "sites": [["K", "3a", 0, 0, 0], ["K", "9e", 0.5, 0, 0], ["Pu", "9d", 0.5, 0, 0.5], ["Ti", "3b", 0, 0, 0.5], ["Se", "6c", 0, 0, 0.2384], ["Se", "18h", 0.1562, 0.8438, 0.5671]], "relaxed_in": "r²SCAN+rVV10", "before_relaxation": {"source": "a calculated one from the Alexandria database", "space_group": "R-3m", "cell": {"a": 8.336, "c": 22.961}, "sites": [["K", "3a", 0, 0, 0], ["K", "9e", 0.5, 0, 0], ["Pu", "9d", 0.5, 0, 0.5], ["Ti", "3b", 0, 0, 0.5], ["Se", "6c", 0, 0, 0.2363], ["Se", "18h", 0.1565, 0.8435, 0.5661]]}}, "notes_on_the_results": {"notes": ["Through its 6 Se, Pu shares edges with 4 Pu and 2 Ti. Through its 6 Se, Ti shares edges with 6 Pu. That count leaves out K.", "The magnetic order is undecided, since the runs disagree on how the lowest states rank.", "The magnetic order is in doubt, since the runs that ranked the orders may have filled the orbitals differently.", "With spin–orbit coupling it has no gap, as the valence and conduction bands, of both spins together, overlap by at least 0.23 eV."]}, "run_times": {"relaxation_and_ground_state": ["The learned potential PET-OMat, first guess at the structure, which DFT may not use (16 atoms): 11 s on 4 vCPUs (AMD EPYC).", "r²SCAN+rVV10 single point (16 atoms, 25 k-points, spin-polarised): 3.6 min on 4 vCPUs (Intel Xeon).", "r²SCAN+rVV10 single point, 14 runs (spin-polarised): from 79 s (16 atoms, 98 k-points, light settings) to 33 min (32 atoms, 49 k-points) on 16 vCPUs, summing to 1.8 h.", "r²SCAN+rVV10 single point, 3 runs (spin-polarised): from 6.3 min (16 atoms, 448 k-points) to 62 min (32 atoms, 256 k-points) on 32 vCPUs (Intel Xeon), summing to 76 min.", "r²SCAN+rVV10 relaxation, 5 runs (16 atoms, spin-polarised): from 5.3 min to 21 min (both of those: 50 k-points, 5 steps) on 16 vCPUs (Intel Xeon), summing to 58 min.", "r²SCAN+rVV10 relaxation (16 atoms, 96 k-points, spin-polarised, 6 steps): 20 min on 32 vCPUs (Intel Xeon).", "r²SCAN+rVV10 single point with band energies, 3 runs (16 atoms, spin-polarised): from 2.5 min (8×8×8 k-mesh, bands at 51 k-points) to 19 min (8×8×8 k-mesh, bands at 33 k-points) on 16 vCPUs, summing to 27 min.", "r²SCAN+rVV10+SOC single point with band energies (16 atoms, 3×3×3 k-mesh, bands at 15 k-points): 7.8 min on 16 vCPUs (Intel Xeon).", "Together these used 105 vCPU-hours."]}}